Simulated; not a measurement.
{"formula": "CdAsP", "space_group": "I2_12_12_1", "property": "surface energy and band edges", "of": {"face": "(0 1 1)", "terminations": ["half a plane of Cd, with As at 1.72 Å beneath it as cut", "half a plane of Cd, with As at 1.72 Å beneath it as cut"]}, "method": {"name": "r²SCAN on a slab, with HSE06 for the band edges that are marked so", "program": "dft", "known_error": "In our tests on ten faces, ionisation energies were on average 0.4 eV off in HSE06 and 0.8 in r²SCAN, and up to 1.1 and 1.7 too low (MgO), and seven faces' affinities 0.3 and 0.4 eV off on average, and up to 0.9 and 1.2; the surface energy is untested."}, "notes": ["The cut leaves half of one plane on each side, and a face that ends in a whole plane can have very different values.", "The cut breaks 3.9 Cd–As (2.74 Å) and 3.9 Cd–P (2.62 Å) bonds per nm², for the two new faces together.", "The slab's two sides end in the same planes, but their atoms may lie differently, so its energy and stress are their means, and any pair of numbers has one for each.", "The slab is bare and stoichiometric. A learned potential (PET-OMat) chose its cut and starting positions, from which r²SCAN relaxed it, with its middle held. A reconstruction may have been missed."], "structure": {"cell": {"a": 4.594, "b": 7.627, "c": 8.175}, "sites": [["Cd", "4a", 0.1351, 0, 0.25], ["As", "4b", 0.25, 0.5579, 0], ["P", "4c", 0, 0.25, 0.6711]], "relaxed_in": "r²SCAN", "starting_structure": "a calculated one from the Materials Project", "slab": {"atoms": 48, "thickness_A": 22.3, "surface_cell": {"a": 6.04, "b": 8.87, "gamma": 73.3}}}, "values": {"mean_surface_energy_J_per_m2": 0.61, "ionisation_energy_eV": [4.26, 4.32], "electron_affinity_eV": [3.43, 3.49], "ionisation_energy_hse06_eV": [4.38, 4.43], "electron_affinity_hse06_eV": [3.23, 3.28], "mean_tensile_surface_stress_averaged_over_directions_N_per_m": -0.4, "outer_atoms_move_out_from_slab_middle_A": [{"Cd": -0.65}, {"Cd": -0.63}]}, "ground_state": {"method": "r²SCAN", "program": "dft", "energy_above_hull_meV_per_atom": 30, "magnetic_order": "none"}, "notes_on_the_results": {"notes": ["Another cut of this face gives 0.7 J/m².", "The remaining notes are on the crystal's structure and ground state.", "At its size, the gap in r²SCAN is typically 20 to 40% too narrow, by our tests, and can be under half the real one."]}, "run_times": {"this_property": ["The learned potential PET-OMat, first guess at the structure, which DFT may not use (6 atoms): 8 s on 4 vCPUs (Intel Xeon).", "The learned potential PET-OMat, screening and relaxations of candidate slabs, 3 runs (at most 128 atoms): from 39 s (1 face) to 5.3 min (12 faces) on 16 vCPUs, summing to 6.9 min.", "r²SCAN single point, 3 runs (cell with vacuum): from 4 s (42 atoms, 20 k-points) to 7 s (42 atoms, 63 k-points) on one H100 GPU, summing to 16 s.", "r²SCAN single point, 6 runs: from 28 s (6 atoms, 240 k-points) to 4.8 min (12 atoms, 756 k-points) on 4 vCPUs, summing to 10 min.", "r²SCAN single point, 16 runs: from 19 s (36 atoms, 6 k-points, cell with vacuum) to 3.6 min (42 atoms, 63 k-points, cell with vacuum) on 16 vCPUs, summing to 23 min.", "r²SCAN relaxation in a fixed cell (30 atoms, 12 k-points, cell with vacuum, 9 steps): 3.9 min on 4 vCPUs (Intel Xeon 6975P-C).", "r²SCAN relaxation in a fixed cell, 8 runs (cell with vacuum): from 61 s (48 atoms, 10 k-points, 5 steps) to 3.1 min (72 atoms, 9 k-points, 7 steps) on 16 vCPUs (AMD EPYC), summing to 15 min.", "r²SCAN single point with band energies, 4 runs (cell with vacuum): from 1.9 min (48 atoms, 21 k-points, bands at 18 k-points) to 7.6 min (42 atoms, 63 k-points, bands at 20 k-points) on 16 vCPUs, summing to 16 min.", "r²SCAN single point with band energies (6 atoms, 144 k-points, bands at 1 k-point): 6 s on 4 vCPUs (Intel Xeon 6975P-C).", "HSE06 single point with band energies (6 atoms, 144 k-points, bands at 2 k-points): 36 s on 16 vCPUs (AMD EPYC).", "HSE06 single point, 4 runs (cell with vacuum): from 20 min (36 atoms, 6 k-points) to 2.8 h (36 atoms, 8 k-points) on 16 vCPUs (AMD EPYC), summing to 4.4 h.", "Together these used 88 vCPU-hours and 16 s of an H100.", "These runs were for 4 cuts of its faces together."]}}